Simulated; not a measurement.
{"formula": "Ti7O13", "space_group": "P-1", "property": "effective masses", "method": {"name": "r²SCAN+U without spin–orbit coupling or phonons, as the bare bands' conductivity masses, averaged over each edge's carriers at 300 K", "program": "The DFT code and BoltzTraP2 26.3.1"}, "notes": ["A carrier's mass is the harmonic mean over directions.", "The distance to the next band is the least at one k-point, among the states within 0.1 eV of the edge.", "A density-of-states mass is that of one band with both spins which would hold as many carriers.", "The moments are held in their order, which a real crystal may have lost at 300 K. Another order, even of nearly the same energy, can halve or double a heavy mass.", "Values are capped at 50 mₑ. A heavier mass is only rough, and the interpolation's noise can make it far too light.", "These masses can depend strongly on the U, and with the same U two codes differed by a quarter in one of our tests. Real carriers in such a crystal may hop as small polarons, which are left out.", "Coordinates of k are in the reciprocal axes of the conventional cell.", "The remaining notes are on the crystal's structure and ground state.", "r²SCAN+U can choose the wrong magnetic order, or give one to a crystal that really has none.", "A U can give moments to a compound with one d electron that really has none, as it does the metal SrVO₃, and VO₂, whose ions really pair."], "caution": "Some of these results are doubtful; see the notes after them.", "structure": {"cell": {"a": 5.586, "b": 7.147, "c": 11.329, "alpha": 83.6, "beta": 89.4, "gamma": 71.47}, "sites": [["Ti", "1a", 0, 0, 0], ["Ti", "1c", 0, 0.5, 0], ["Ti", "2i", 0.2062, 0.2871, 0.5573], ["Ti", "2i", 0.2132, 0.7856, 0.5538], ["Ti", "2i", 0.2094, 0.4918, 0.2948], ["Ti", "2i", 0.2149, 0.9963, 0.292], ["Ti", "2i", 0.3902, 0.2595, 0.8536], ["Ti", "2i", 0.3901, 0.7607, 0.8574], ["O", "2i", 0.0406, 0.4186, 0.8274], ["O", "2i", 0.0467, 0.5775, 0.5909], ["O", "2i", 0.1184, 0.7256, 0.9443], ["O", "2i", 0.1319, 0.7357, 0.3773], ["O", "2i", 0.149, 0.8674, 0.7054], ["O", "2i", 0.2031, 0.0415, 0.4697], ["O", "2i", 0.2418, 0.9047, 0.1419], ["O", "2i", 0.291, 0.0273, 0.8944], ["O", "2i", 0.3153, 0.217, 0.2487], ["O", "2i", 0.3725, 0.3261, 0.011], ["O", "2i", 0.4373, 0.1845, 0.6858], ["O", "2i", 0.4528, 0.3464, 0.44], ["O", "2i", 0.5083, 0.4955, 0.7955]], "relaxed_in": "r²SCAN+U (U = 1.4 eV on Ti)", "starting_structure": "a measured one from the Crystallography Open Database"}, "values": {"electron_mass_mₑ": 3.2, "electron_masses_by_direction_mₑ": {"at 7° from the normal to the ac plane": 1.4, "at 6° from a": 4.9, "at 2° from the normal to the ab plane": 21}, "electron_density_of_states_mass_mₑ": 2.2, "effective_density_of_conduction_states_at_300_K_per_cm3": 7.9e+19, "conduction_bottom_at": "zone-boundary point k = (0.5, 0, 0)", "distance_to_the_next_conduction_band_of_its_spin_eV": 0.03, "distance_to_the_conduction_bottom_of_the_other_spin_eV": 0.06, "hole_mass_mₑ": 3.8, "hole_masses_by_direction_mₑ": {"along b": 1.3, "at 3° from the normal to the bc plane": 25, "normal to the ab plane": "over 50"}, "hole_density_of_states_mass_mₑ": 4.9, "effective_density_of_valence_states_at_300_K_per_cm3": 2.7e+20, "valence_top_at": "near k = (0.2, 0.49, 0.25)", "distance_to_the_next_valence_band_of_its_spin_eV": 0.08, "distance_to_the_valence_top_of_the_other_spin_eV": 0.17}, "ground_state": {"method": "r²SCAN+U", "program": "dft", "energy_above_hull_meV_per_atom": 1, "magnetic_order": "ferrimagnetic", "kind_of_order_is_decided_in_this_method": false}, "notes_on_the_results": {"notes": ["Holes, whose edge lies at a point near k = (0.2, 0.49, 0.25): 1.33 mₑ along b, 25.2 at 3° from the normal to the bc plane and 490 normal to the ab plane, with a harmonic mean of 3.79. Their density-of-states mass, that of one band with both spins which would hold as many carriers as all their valleys do, is 4.93 mₑ. At the edge's own wavevector, the next band of its spin lies 0.24 eV lower. Among the states within 0.1 eV of the edge, that vertical distance falls to about 0.08 eV. The other spin's edge lies about 0.17 eV lower.", "The gap of these bands, 0.54 eV, is well under HSE06's, 1.19, but HSE06 can overstate the gaps of such compounds, so either may be the nearer.", "The real crystal may be a metal, without these band edges.", "The remaining notes are on the crystal's structure and ground state.", "The magnetic order is undecided, since the lowest states are too close to rank with confidence."], "on_the_method": {"known_error": "We have no test on magnets or on bands as narrow as its electrons' and holes', whose masses depend strongly on the functional and the U, and whose real carriers often hop as small polarons."}}, "run_times": {"this_property": ["r²SCAN+U single point with band energies, 6 runs (40 atoms, 240 k-points, spin-polarised): from 8.2 min (bands at 1 k-point) to 29 min (bands at 320 k-points) on 16 vCPUs, summing to 1.7 h.", "BoltzTraP2, band interpolation and Boltzmann transport (40 atoms, 21 bands, 592 irreducible k-points): 10 s on 4 vCPUs (Intel Xeon).", "Together these used 27 vCPU-hours."]}}